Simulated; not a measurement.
{"step": "Si• + H₂ → Si–H + H", "site": "a dangling bond on Si, backed by three Si (a centre of the Pb family)", "place": "0.9 Å into the Si from interface 1, Si(110) under SiO₂", "stack": "SiO₂ on Si(110)", "series": ["a molecule that passivates one dangling bond and frees an H atom (at H121, a dangling bond on Si, backed by three Si (a centre of the Pb family)) in a stack of SiO₂ on Si(110), by the molecule", "the step X• + H₂ → X–H + H (X is the site's own atom), at the dangling bonds in a stack of SiO₂ on Si(110)", "X• + H₂ → X–H + H (X is the site's own atom), at the dangling bond that H121 leaves in a stack of SiO₂ on Si(110), and in stacks of the same bonding, by the channel's share of Ge"], "model": "The clean cell has 231 atoms and is 10.9 × 11.5 Å in the plane. It repeats 19 Å of Si and 12 Å of amorphous SiO₂, with no vacuum. In the plane the Si has r²SCAN's lattice constant (a = 5.444 Å). The film is one small, fully bonded network of about 2.3 g/cm³, which stands in for the glass. The channel's atoms with one, two and three bonds to O number 10, 1 and 0 at interface 1, and 10, 0 and 0 at interface 2. The cell is one of 48 networks that were annealed by switching bonds under a model of springs, with six H atoms on chosen sorts of site. The learned potential PET-MAD relaxed the lowest, and r²SCAN chose among eight for a low energy, a clean gap, a small field in the channel and a usual density. The cell was aged until 47 anneals and pushes with PET-MAD proposed nothing that r²SCAN put 0.01 eV lower. r²SCAN then relaxed its atoms and its period. A real interface has many local structures, and this is only one.", "method": "Plane-wave PAW DFT in our DFT code, with waves that fade out about a cutoff of 510 eV and end at 561, the one k-point (¼, ¼, ¼) and 0.01 eV of Gaussian smearing. A model of springs sketched routes for this step, with its possible partners and the sides from which they meet. A learned potential followed those, and proposed 3 routes. The meta-GGA r²SCAN took a single point at each one's top, and relaxed the ends of each, with all atoms free in a fixed lattice. It ran a climbing-image nudged elastic band of five inner images on 2 of them, and the one with about the lowest top is given, with a preference for the named bonds and for low ends. The screened hybrid HSE06 then relaxed that route's ends and band again. The values in the double range-separated hybrid HISS and the long-range corrected hybrid LC-ωPBE are single points on HSE06's structures. The values in r²SCAN+rVV10 and the GGA RPBE are single points on r²SCAN's structures. The periodic images of each stage's fitted dipole are removed by this study's own model of layered dielectrics. Every functional's start, top and end were solved with a search for lower electronic states. This is one step at one site of one model, and another mechanism can be lower. The energies have no vibrations, tunnelling or temperature.", "known_errors": "Against 10 measured activation energies of H₂'s reaction with dangling bonds and of the H's loss, with zero-point terms, HSE06 was 0.35 eV off on average (16% of their size). That missed our marks, but beat predicting no change between like cases. The others' mean misses were: HISS 0.36 eV (17%), r²SCAN 0.39 eV (18%). At the Si and Ge of a channel, its barriers counted from H₂ in the gas were on average 0.33 eV too low (21%), and its energies to free an H atom 0.48 eV too high (18%). Some of the measured barriers count from H₂ dissolved in the oxide, which could move that first error by 0.1 eV (6%) either way. Those are all in Si, SiGe, SiC or SiO₂, and no other material's, passivant's or step's energy was checked. In 162 cases drawn at random, a wider search from another seed found a top over 0.1 eV lower in r²SCAN for 11, by up to 1.05 eV (65% of its barrier). In 124 cases, VASP's r²SCAN barrier on the same structures differed by 0.01 eV on average (0.9%). A site alone was relaxed once from the clean stack's structure, with no search for lower forms. ", "notes": ["In HSE06 and r²SCAN the H that is given off ends bonded to Si112, and not as a free atom."], "conventions": "The reaction energy is the end's less the start's. Each is this route's own local minimum, with the reactants or the products side by side, and their lowest form can lie well under it. Atoms keep their numbers in the clean stack, but for added ones and the site's own H, which follow those, and z runs across the layers. Each near atom is given in one periodic image, so a bond may cross the cell's edge. An IAO charge is an atom's charge in our DFT code's intrinsic atomic orbitals.", "bonds_in_HSE06": {"broken": ["Si109–Si112", "H232–H233"], "formed": ["Si110–H232", "Si112–H233"]}, "barrier_eV": {"HSE06": 0.97, "HISS": 0.94, "LC-ωPBE": 0.87, "r²SCAN": 0.98, "r²SCAN+rVV10": 0.97, "RPBE": 1.08}, "reverse_barrier_eV": {"HSE06": 0.88, "HISS": 0.82, "LC-ωPBE": 0.83, "r²SCAN": 0.88, "r²SCAN+rVV10": 0.86, "RPBE": 0.97}, "reaction_energy_eV": {"HSE06": 0.1, "HISS": 0.12, "LC-ωPBE": 0.04, "r²SCAN": 0.1, "r²SCAN+rVV10": 0.1, "RPBE": 0.12}, "eV over the neutral dangling bond alone and H₂ in the gas": {"start": {"HSE06": 0.3, "HISS": 0.28, "LC-ωPBE": 0.32, "r²SCAN": 0.24, "r²SCAN+rVV10": 0.15, "RPBE": 0.52}, "top": {"HSE06": 1.28, "HISS": 1.21, "LC-ωPBE": 1.2, "r²SCAN": 1.22, "r²SCAN+rVV10": 1.11, "RPBE": 1.61}, "end": {"HSE06": 0.4, "HISS": 0.39, "LC-ωPBE": 0.37, "r²SCAN": 0.34, "r²SCAN+rVV10": 0.25, "RPBE": 0.64}}, "eV over the neutral passivated site alone and a free H atom": {"start": {"HSE06": -0.79, "HISS": -0.75, "LC-ωPBE": -0.64, "r²SCAN": -0.98, "r²SCAN+rVV10": -1.04, "RPBE": -0.78}, "top": {"HSE06": 0.19, "HISS": 0.19, "LC-ωPBE": 0.24, "r²SCAN": 0.0, "r²SCAN+rVV10": -0.08, "RPBE": 0.31}, "end": {"HSE06": -0.69, "HISS": -0.63, "LC-ωPBE": -0.6, "r²SCAN": -0.88, "r²SCAN+rVV10": -0.94, "RPBE": -0.66}}, "reaction_energy_between_the_separated_parts_eV": {"HSE06": 1.09, "HISS": 1.03, "LC-ωPBE": 0.96, "r²SCAN": 1.22, "r²SCAN+rVV10": 1.19, "RPBE": 1.3}, "agreement_of_the_functionals": {"spread_of_the_barrier": "0.21 eV, or 22% of HSE06's barrier", "all_give_the_reaction_energy_one_sign": true}, "paths": {"HSE06": {"distance_along_it_angstrom": [0.0, 1.05, 2.02, 3.16, 4.13, 5.03, 6.23], "uncorrected_energy_eV": [0.0, 0.01, 0.97, 0.89, 0.84, 0.21, 0.1], "lengths_angstrom": {"Si109–Si112": [2.39, 2.39, 2.39, 2.39, 2.39, 2.51, 2.71], "Si110–H232": [3.19, 2.57, 1.51, 1.49, 1.49, 1.49, 1.49], "Si112–H233": [4.19, 3.69, 3.67, 3.25, 2.38, 1.55, 1.51], "H232–H233": [0.75, 0.75, 1.69, 2.84, 3.43, 3.67, 4.51]}}, "r²SCAN": {"distance_along_it_angstrom": [0.0, 0.91, 1.82, 2.64, 3.9, 5.21, 6.52], "uncorrected_energy_eV": [0.0, 0.03, 0.03, 0.98, 0.9, 0.2, 0.1], "lengths_angstrom": {"Si109–Si112": [2.39, 2.39, 2.39, 2.39, 2.39, 2.47, 2.7], "Si110–H232": [3.24, 2.96, 2.23, 1.51, 1.5, 1.49, 1.49], "Si112–H233": [4.13, 3.53, 3.87, 3.58, 2.94, 1.55, 1.52], "H232–H233": [0.75, 0.74, 0.76, 1.87, 3.11, 3.6, 4.49]}}}, "hydrogen's_vibrations_in_r²SCAN": {"moving_atoms_with_all_others_held": ["H232", "H233"], "harmonic_modes_per_cm": {"start": [214, 289, 314, 367, 475, 4286], "top": ["321i", 324, 504, 592, 636, 1961], "end": [455, 588, 623, 873, 1965, 2121], "H₂ in the gas": [4437]}, "zero_point_energy_to_add_eV": {"barrier": {"H": -0.12, "D": -0.085}, "top_over_H₂_in_the_gas": {"H": -0.03, "D": -0.02}, "reverse_barrier": {"H": -0.162, "D": -0.114}, "reaction_energy": {"H": 0.042, "D": 0.03}}}, "rates": {"about": "Estimates as (kT/h) exp(−barrier/kT), with any zero-point term above, and with no entropy or tunnelling. They are for atoms that already lie as at that end, so the supply of a reactant isn't in them. A barrier under 0.15 eV has none, nor has a path with no top between its ends, or an end that is held or that lies over a dip. The isotope ratio is from the harmonic partition functions of the modes above. An error of 0.1 eV is a factor of 18 at 125 °C, and of 6 at 400 °C.", "forward at 125 °C": {"log10_per_second": {"HSE06": 2.2, "HISS": 2.5, "LC-ωPBE": 3.4, "r²SCAN": 2.0, "r²SCAN+rVV10": 2.2, "RPBE": 0.8}, "spread_in_decades": 2.6, "rate_over_that_with_D_for_every_moving_H": 4.2}, "forward at 400 °C": {"log10_per_second": {"HSE06": 6.8, "HISS": 7.0, "LC-ωPBE": 7.5, "r²SCAN": 6.7, "r²SCAN+rVV10": 6.8, "RPBE": 6.0}, "spread_in_decades": 1.5, "rate_over_that_with_D_for_every_moving_H": 2.7}, "reverse at 125 °C": {"log10_per_second": {"HSE06": 3.8, "HISS": 4.6, "LC-ωPBE": 4.5, "r²SCAN": 3.8, "r²SCAN+rVV10": 4.1, "RPBE": 2.7}, "spread_in_decades": 1.9, "rate_over_that_with_D_for_every_moving_H": 3.6}, "reverse at 400 °C": {"log10_per_second": {"HSE06": 7.8, "HISS": 8.2, "LC-ωPBE": 8.1, "r²SCAN": 7.8, "r²SCAN+rVV10": 7.9, "RPBE": 7.1}, "spread_in_decades": 1.1, "rate_over_that_with_D_for_every_moving_H": 2.1}}, "electrons_in_HSE06": {"gap of Si, eV": 1.13, "start": {"iao_charges": {"H232": 0.02, "H233": -0.02, "Si110": -0.1}, "hirshfeld_spins": {"Si110": 0.52}, "localised orbitals over the valence edge of Si": [{"eV": 0.0, "spin": "up", "filling": 1.0, "largest_shares": {"Si110": 0.29, "H233": 0.06, "Si102": 0.05, "Si111": 0.05}}, {"eV": 1.4, "spin": "down", "filling": 0.0, "largest_shares": {"Si110": 0.32, "H233": 0.06}}]}, "top": {"iao_charges": {"H232": -0.07, "H233": 0.0, "Si110": 0.02}, "hirshfeld_spins": {"H233": 0.69}}, "end": {"iao_charges": {"H232": -0.07, "H233": -0.1, "Si110": 0.02}, "hirshfeld_spins": {"Si109": 0.34, "Si112": 0.15, "H233": 0.08, "Si100": 0.08}, "localised orbitals over the valence edge of Si": [{"eV": 0.09, "spin": "up", "filling": 1.0, "largest_shares": {"Si109": 0.24, "H233": 0.09, "Si112": 0.08, "Si100": 0.07}}, {"eV": 1.36, "spin": "down", "filling": 0.0, "largest_shares": {"Si109": 0.24, "H233": 0.1, "Si112": 0.09, "Si100": 0.07}}]}}, "ends_in_HSE06": {"start": [{"atom": "H232", "bonds_angstrom": {"H233": 0.746}}, {"atom": "H233", "bonds_angstrom": {"H232": 0.746}}, {"atom": "Si110", "bonds_angstrom": {"Si120": 2.318, "Si111": 2.326, "Si99": 2.335}, "bond_angles_degrees": [111.3, 112.5, 114.3]}], "end": [{"atom": "H232", "bonds_angstrom": {"Si110": 1.492}}, {"atom": "H233", "bonds_angstrom": {"Si112": 1.515}}, {"atom": "Si110", "bonds_angstrom": {"H232": 1.492, "Si111": 2.351, "Si120": 2.354, "Si99": 2.375}, "bond_angles_degrees": [107.0, 107.4, 107.5, 110.1, 110.6, 113.8]}]}, "near_atoms_in_HSE06_angstrom": {"start": {"H233": [0.78, -0.08, -0.34], "H232": [0.11, -0.02, -0.03], "O186": [-0.78, 2.2, -0.77], "O197": [-0.96, -2.2, -0.65], "O223": [1.34, -0.09, 2.38], "O182": [0.72, 2.3, 1.41], "O222": [0.18, -2.26, 1.68], "Si154": [0.0, -3.08, 0.31], "Si110": [2.47, 0.0, -2.18], "Si156": [0.31, -1.22, 2.91], "Si157": [0.15, 3.14, 0.16], "Si136": [1.59, 1.5, 2.49], "Si109": [-1.81, -1.93, -2.02], "Si119": [-1.58, 2.02, -2.21], "O191": [-1.07, -0.5, 3.38], "Si112": [-2.99, 0.14, -2.13], "O227": [1.36, -3.42, -0.52], "Si99": [1.02, -0.02, -4.01], "O161": [-4.03, 0.58, -0.92], "Si120": [3.73, 1.94, -2.06], "Si111": [3.72, -1.96, -2.06], "O179": [4.63, 1.94, -0.68], "O177": [-4.56, -1.85, 1.25], "O170": [4.67, -2.04, -0.73], "Si118": [-3.24, -3.78, -2.11], "O193": [-4.11, -3.64, -0.71], "Si155": [-5.21, -2.89, 0.2]}, "top, those over 0.1 Å from the start": {"H233": [0.0, 0.0, 0.0], "H232": [1.44, 0.01, -0.88], "Si110": [2.38, -0.01, -2.06]}, "end, those over 0.1 Å from the start": {"H233": [-2.96, -0.82, -0.81], "H232": [1.48, -0.02, -0.83], "O186": [-0.76, 2.13, -0.68], "O197": [-0.83, -2.18, -0.76], "O223": [1.31, -0.06, 2.29], "O182": [0.77, 2.39, 1.44], "Si110": [2.4, 0.01, -2.0], "Si109": [-1.67, -2.04, -2.17], "Si119": [-1.63, 1.95, -2.07], "Si112": [-3.19, 0.18, -1.92], "O161": [-4.47, 0.95, -1.19], "Si120": [3.65, 2.01, -2.01], "O179": [4.42, 2.33, -0.57], "O193": [-4.03, -3.57, -0.71]}}, "other_routes_in_r²SCAN": ["Its top lies 0.03 eV under the given one's."], "run_times": ["r²SCAN relaxation in our DFT code (231 atoms): 48 s on 16 vCPUs (AMD EPYC).", "r²SCAN single point with a search for lower states in our DFT code, 5 runs (230 to 232 atoms): 91 to 355 s each on 16 vCPUs (AMD EPYC, Intel Xeon).", "sketches of the reaction's routes from a model of springs: 4 s on 2 vCPUs (AMD EPYC).", "searches for saddles and their ends with a learned potential, and not DFT (232 atoms): 61 s on one shared H100.", "r²SCAN single point in our DFT code, 3 runs (232 atoms): 51 to 59 s each on 16 vCPUs (AMD EPYC).", "r²SCAN relaxation of a reaction's end in our DFT code, 7 runs (230 to 232 atoms): 91 to 305 s each on 16 vCPUs (AMD EPYC, Intel Xeon).", "r²SCAN elastic band in our DFT code, 2 runs (232 atoms): 1,654 to 1,673 s each on 16 vCPUs (AMD EPYC).", "HSE06 relaxation in our DFT code (231 atoms): 241 s on 16 vCPUs (AMD EPYC).", "HSE06 single point with a search for lower states in our DFT code (231 atoms): 36 s on one H100.", "HSE06 relaxation of a reaction's end in our DFT code, 3 runs (230 to 232 atoms): 17 to 21 s each on one H200.", "HSE06 elastic band in our DFT code (232 atoms): 167 s on one H200.", "HSE06 single point with a search for lower states in our DFT code, 4 runs (230 to 232 atoms): 27 to 43 s each on one H200.", "HISS single point with a search for lower states in our DFT code, 4 runs (230 to 232 atoms): 49 to 51 s each on one H200.", "HISS single point with a search for lower states in our DFT code (231 atoms): 59 s on one H100.", "RPBE single point with a search for lower states in our DFT code, 5 runs (230 to 232 atoms): 56 to 160 s each on 16 vCPUs (AMD EPYC, Intel Xeon).", "r²SCAN+rVV10 single point with a search for lower states in our DFT code, 5 runs (230 to 232 atoms): 77 to 362 s each on 16 vCPUs (AMD EPYC, Intel Xeon).", "LC-ωPBE single point with a search for lower states in our DFT code, 4 runs (230 to 232 atoms): 59 to 82 s each on one H200.", "LC-ωPBE single point with a search for lower states in our DFT code (231 atoms): 69 s on one H100.", "r²SCAN displacements of hydrogen in our DFT code, 3 runs (232 atoms): 416 to 1,033 s each on 16 vCPUs (AMD EPYC, Intel Xeon)."]}